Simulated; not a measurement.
{"property": "binding energies and charge levels of a defect pair", "host": "bulk 2H-MoS₂", "formula": "MoS2", "space_group": "P6_3/mmc", "defect": "Cl on a site of S next to Ti on a site of Mo", "symbol": "Cl_S–Ti_Mo", "method": "The defects' values and the gaps are calculated by DFT, and not measured. The main ones are the hybrid HSE06's, with r²SCAN's beside them where those were obtained. The program is the DFT code (and for some runs version 0.2.0), a plane-wave PAW code, at 420 eV, with one mean-value k-point in each supercell. In every functional the cell is held at the measured lattice, and the host's sites and the distances between them are r²SCAN's. At each charge r²SCAN relaxed many starts in the small cell (sites, bonds made or broken, spins and random moves), and the best of those in the main cell. HSE06 then relaxed the best few at the charges that might be stable, with further starts where a carrier might settle on one atom. Charged cells have Kumagai and Oba's correction (Phys. Rev. B 89, 195205), by our own code, with the static permittivity. Band edges are the perfect crystal's in the same functional, a hybrid's from a coarse mesh plus r²SCAN's change to a fine one, and they aren't shifted to the measured gap. As a check of the size, r²SCAN's lowest structures were relaxed again in the large cell. There is no spin–orbit coupling, dispersion term or vibrational energy. Each run's spin is collinear and fixed. Open shells with no net spin were tried only on dangling bonds in a covalent crystal, or where some moments had turned over by themselves. Holes on separate anions were mostly tried only with parallel spins, so their net spin is undecided.", "known_error": "Against 60 measured levels of pairs, most of them in Si and none a deep one in an oxide, this method's HSE06 missed by 0.09 eV on average and by at most 0.42, so close levels or spins may be in the wrong order, and 14 of the 60 came out metastable or at or beyond a band's edge. Against 18 measured binding energies HSE06 missed by 0.21 eV on average and by at most 0.74, nearly always binding too strongly. Other functionals' values weren't checked against measurements. Levels in wide-gap oxides and nitrides are probably less sure, since they move with the share of exact exchange. The large cell moved about 95% of r²SCAN's levels and bindings by 0.09 eV or less, though it tends to move a layered host's further. Searching 61 defects again, with three times the random moves, found a lower state in HSE06 for 5 of them, by 0.2 to 0.5 eV, and at 7 of 183 stable charges.", "definitions": "The two parts are nearest neighbours of their kinds of site, and an interstitial lies beside its partner or on an atom beside it. A binding energy is the separate parts' energy less the pair's, so it's positive where they attract. At a fixed charge the parts share it in the cheapest way that their counted states allow, which may leave a hole (h⁺) or an electron (e⁻) to the crystal. At a given Fermi level each has its own stable charge, and electrons come and go at that level. A neutral defect is the lowest of its neutral state and its charged ones with their carriers given to the crystal, at the band's edge or self-trapped. Each charge has the lowest sites, shape and spin that were found for it, so a level may join states on unlike sites. Levels are thermodynamic. Stable charges, structures and unlabelled values are HSE06's. A level at or just beyond an edge is of a localised state, and may lie inside the real gap, above all where HSE06's is too narrow. Another functional's values are for the same charges, from its own valence band, and may lie outside its own gap. They're left out where no such state was obtained in it, or its lowest isn't counted. A state isn't counted if a carrier has over 30% of its weight spread on the far half of the atoms, so shallow, hydrogen-like levels are missing, and such a donor or acceptor shows as charged across the gap. Nor is one in which the host breaks down at an extreme charge, by joining its anions with more holes than the parts bring or by further atoms leaving their sites, though most that have a milder charge's shape do count, as do most pairs with v_O at +2. Such states weren't searched in full. A state's energy is its cell's less the perfect cell's, with its electrons exchanged at the valence band's top and no reservoir for its atoms. Its nearest atoms are in Å from its middle. An atom's moment is the spin in its share of the cell, which can be a neighbour's dangling bond's. A small v is a vacancy.", "notes_with_values_in_HSE06_unless_they_name_another_method": [], "band_gap_eV": {"HSE06": 1.44, "r2SCAN": 1.0}, "binding_energies": {"at_fixed_charge": [{"reaction": "Cl_S(+1) + Ti_Mo(-1) → Cl_S–Ti_Mo(0)", "binding_eV": {"HSE06": 0.97, "r2SCAN": 0.96}}, {"reaction": "Cl_S(+1) + Ti_Mo(-2) → Cl_S–Ti_Mo(-1)", "binding_eV": {"HSE06": 1.43, "r2SCAN": 1.35, "r2SCAN_in_the_large_cell": 1.26}}], "by_fermi_level_in_HSE06": [{"fermi_level": "the valence band's top", "reaction": "Cl_S(+1) + Ti_Mo(0) + e⁻ → Cl_S–Ti_Mo(0)", "binding_eV": {"HSE06": 0.8}}, {"fermi_level": "mid-gap", "reaction": "Cl_S(+1) + Ti_Mo(-2) → Cl_S–Ti_Mo(-1)", "binding_eV": {"HSE06": 1.43}}, {"fermi_level": "the conduction band's bottom", "reaction": "Cl_S(0) + Ti_Mo(-2) → Cl_S–Ti_Mo(-1) + e⁻", "binding_eV": {"HSE06": 0.89}}], "between_neutral_defects_in_HSE06": {"binding_eV": {"HSE06": 1.69}, "with_their_carriers_in_the_crystal": []}, "further_apart_in_r2SCAN": {"charge": -1, "about": "Some pairings beyond nearest neighbours, on the nearest pair's kinds of site, each relaxed once at its spin, with no search. A negative energy means that it's bound more strongly.", "pairings": [{"sites_apart_Å": 3.98, "energy_above_the_nearest_pair_eV": {"r2SCAN": 0.56}}, {"sites_apart_Å": 4.61, "energy_above_the_nearest_pair_eV": {"r2SCAN": 0.98}}, {"sites_apart_Å": 5.08, "energy_above_the_nearest_pair_eV": {"r2SCAN": 0.58}}, {"sites_apart_Å": 5.08, "energy_above_the_nearest_pair_eV": {"r2SCAN": 0.61}}, {"sites_apart_Å": 5.08, "energy_above_the_nearest_pair_eV": {"r2SCAN": 0.62}}]}}, "stable_charges_in_HSE06": [0, -1], "charge_transition_levels": [{"transition": "(0/-1)", "above_valence_band_eV": {"HSE06": 0.15, "r2SCAN": 0.04}, "below_conduction_band_in_HSE06_eV": 1.29}], "parts_alone": {"Cl_S": {"stable_charges_in_HSE06": [1, 0], "charge_transition_levels": [{"transition": "(+1/0)", "above_valence_band_eV": {"HSE06": 0.89, "r2SCAN": 0.69, "r2SCAN_in_the_large_cell": 0.71}, "below_conduction_band_in_HSE06_eV": 0.55}]}, "Ti_Mo": {"stable_charges_in_HSE06": [0, -1, -2], "charge_transition_levels": [{"transition": "(0/-1)", "above_valence_band_eV": {"HSE06": 0.17, "r2SCAN": 0.08, "r2SCAN_in_the_large_cell": 0.09}, "below_conduction_band_in_HSE06_eV": 1.26}, {"transition": "(-1/-2)", "above_valence_band_eV": {"HSE06": 0.61, "r2SCAN": 0.44, "r2SCAN_in_the_large_cell": 0.39}, "below_conduction_band_in_HSE06_eV": 0.82}]}}, "states": [{"method": "HSE06", "charge": 0, "stable_for_fermi_levels_eV": [0.0, 0.15], "net_spin_μB": 1, "structure": "One Cl lies on a 3-fold site of S, with 2 Mo at 2.45 Å, 1 Ti at 2.47 Å and 1 S at 3.08 Å. One Ti lies on a 6-fold site of Mo, with 5 S at 2.38 to 2.39 Å and 1 Cl at 2.47 Å. Those two atoms are 2.47 Å apart. Its largest moments, in μB, are 0.12 on Mo and 0.11 on Mo.", "energy_eV": {"HSE06": 2280.591}, "of_which_Kumagai_Oba_correction_eV": 0, "nearest_atoms": ["Cl 0.00 0.93 0.81", "Ti 0.00 -0.93 -0.81", "S 0.00 0.94 -2.27", "S 1.59 -1.83 -2.33", "S -1.59 -1.83 -2.33", "S 1.60 -1.83 0.72", "S -1.60 -1.84 0.72", "Mo 1.61 1.87 -0.78", "Mo -1.61 1.87 -0.78", "Mo 1.61 -3.67 -0.80", "Mo -1.61 -3.67 -0.80", "S 3.18 0.93 0.74", "S -3.18 0.92 0.74", "Mo -3.19 -0.90 -0.80", "Mo 3.19 -0.90 -0.80", "S -1.59 3.69 0.75", "S 1.59 3.70 0.75"]}, {"method": "HSE06", "charge": -1, "stable_for_fermi_levels_eV": [0.15, 1.44], "net_spin_μB": 0, "structure": "One Cl lies on a 3-fold site of S, with 2 Mo at 2.45 Å, 1 Ti at 2.47 Å and 1 S at 3.09 Å. One Ti lies on a 6-fold site of Mo, with 5 S at 2.38 to 2.39 Å and 1 Cl at 2.47 Å. Those two atoms are 2.47 Å apart.", "energy_eV": {"HSE06": 2280.743}, "of_which_Kumagai_Oba_correction_eV": 0.179, "nearest_atoms": ["Cl 0.81 -0.47 -0.80", "Ti -0.81 0.47 0.80", "S -2.37 -0.47 2.34", "S -0.78 2.29 2.34", "S 0.80 -0.47 2.29", "S -2.37 -0.47 -0.73", "S -0.78 2.30 -0.73", "Mo 2.43 0.46 0.79", "Mo 0.82 -2.33 0.79", "Mo -3.96 0.45 0.80", "Mo -2.37 3.21 0.80", "S 4.00 -0.47 -0.75", "S -0.79 -3.23 -0.74", "S 2.40 -3.23 -0.75", "Mo 0.83 3.20 0.80", "S 2.40 2.29 -0.74", "Mo -2.36 -2.32 0.80"]}], "search": {"charges_tried": [-3, -2, -1, 0, 1, 2, 3], "r2SCAN_relaxations_in_the_small_cell": 284, "r2SCAN_relaxations_in_the_main_cell": 7, "HSE06_relaxations": 3}, "host_crystal": {"lattice": "measured (Physical Review B 65, 0921051, 2002), with the atoms relaxed in r²SCAN", "primitive_cell_Å": ["3.1690 0.0000 0.0000", "-1.5845 2.7444 0.0000", "0.0000 0.0000 12.3240"], "atoms_Å": ["Mo 0.0000 1.8296 3.0810", "Mo 1.5845 0.9148 9.2430", "S 0.0000 1.8296 7.6898", "S 1.5845 0.9148 4.6342", "S 1.5845 0.9148 1.5278", "S 0.0000 1.8296 10.7962"], "static_permittivity_in_r2SCAN_xx_yy_zz": [14.9, 14.9, 6.0], "supercells": {"small": {"atoms": 72, "nearest_image_Å": 11}, "main": {"atoms": 120, "nearest_image_Å": 12.7, "matrix": [[4, 0, 0], [0, -1, -1], [3, 5, 0]], "k_point": [0.23, 0.27, 0.25]}, "large": {"atoms": 240, "nearest_image_Å": 17.6}}}, "run_times": ["search of many r²SCAN relaxations, four at a time, in the small cell, 11 runs (72 atoms): 785 to 2,009 s each on 16 vCPUs (AMD EPYC).", "r²SCAN relaxation, in the main cell, 14 runs: 46 to 145 s each on 8 vCPUs (AMD EPYC, Intel Xeon).", "HSE06 band edges, in the primitive cell (6 atoms): 14 s on 32 vCPUs (AMD EPYC).", "r²SCAN band edges, in the primitive cell, 2 runs (6 atoms): 10 s each on 32 vCPUs (AMD EPYC).", "HSE06 relaxation, in the main cell, 4 runs: 6 to 11 s each on one H100.", "r²SCAN relaxation, in the large cell: 50 s on 32 vCPUs (AMD EPYC).", "r²SCAN relaxation, in the large cell, 3 runs: 6 to 8 s each on one H100."]}